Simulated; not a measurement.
{"series": "Capture at the levels of Si_C–Ti_Si in 4H-SiC", "what_changes": "the charge", "about": "These values are gathered from the members' own records, and the series may have further members that aren't given here. A pair of members is compared in the methods that have both. The methods disagree on it if two put it in opposite orders, each by more than any stated margin, and it's otherwise too close to tell if one is within that margin. Signs are counted likewise. A percentage is null where the mean size is within the margin. Agreement between methods doesn't show that they're right.", "quantities": [{"quantity": "the level above the valence band, in eV", "methods_and_checks": ["DFT, in supercells of 120 to 224 sites, with the screened hybrid HSE06, r²SCAN with 1/ε∞ of exact exchange (DD-r²SCAN), the middle-range hybrid HISS and plain r²SCAN. Each has its own band edges and its own curves, along the line between the two charges' minima. A small v is a vacancy. HSE06's levels passed their lab check, missing 55 measured ones, mostly in Si, Ge and GaN, by 0.13 eV on average (10% of the gap), while HISS's and r²SCAN's failed it. HSE06's differences within a host missed by 0.14 eV, nearly their own mean size, its only three in oxides were about 0.4 eV too shallow, and no gate oxide or silicon nitride was checked."], "members": [{"member": "(+2/+1)", "note": "It lies on the quasi-cubic site of C and the quasi-cubic site of Si. +2 is never the stable charge if another defect of the same atoms counts at +3. Its own record has further notes. It's outside the gap in r²SCAN.", "HSE06": 0.12, "DD-r²SCAN": 0.16, "HISS": 0.23, "r²SCAN": -0.21}, {"member": "(+1/0)", "note": "It lies on the quasi-cubic site of C and the quasi-cubic site of Si.", "HSE06": 0.69, "DD-r²SCAN": 0.82, "HISS": 0.9, "r²SCAN": 0.36}, {"member": "(0/-1)", "note": "It lies on the quasi-cubic site of C and the quasi-cubic site of Si.", "HSE06": 2.9, "DD-r²SCAN": 3.05, "HISS": 3.11, "r²SCAN": 2.56}], "agreement": {"margin": 0.03, "all methods": {"on_each_pair's_order": {"agree": 3, "disagree": 0}}, "DD-r²SCAN against HSE06": {"on_each_member's_sign": {"agree": 3, "disagree": 0}, "on_each_pair's_order": {"agree": 3, "disagree": 0}, "mean_difference": 0.107, "mean_absolute_difference_as_percent_of_the_mean_size": 8.6, "mean_absolute_difference_in_changes_between_members_as_percent_of_their_mean_size": 4.0}, "HISS against HSE06": {"on_each_member's_sign": {"agree": 3, "disagree": 0}, "on_each_pair's_order": {"agree": 3, "disagree": 0}, "mean_difference": 0.177, "mean_absolute_difference_as_percent_of_the_mean_size": 14.3, "mean_absolute_difference_in_changes_between_members_as_percent_of_their_mean_size": 3.6}, "r²SCAN against HSE06": {"on_each_pair's_order": {"agree": 3, "disagree": 0}, "mean_difference": -0.333, "mean_absolute_difference_as_percent_of_the_mean_size": 27.0, "mean_absolute_difference_in_changes_between_members_as_percent_of_their_mean_size": 0.4}}}, {"quantity": "the mean of the two charges' relaxation energies, in eV", "methods_and_checks": ["DFT, in supercells of 120 to 224 sites, with the screened hybrid HSE06, r²SCAN with 1/ε∞ of exact exchange (DD-r²SCAN), the middle-range hybrid HISS and plain r²SCAN. Each has its own band edges and its own curves, along the line between the two charges' minima. A small v is a vacancy. These missed their lab check: 20 in HSE06, mostly in GaN, were too large by 0.17 eV on average (53% of their mean), as an offset and not a factor, though changes within a host were good to 28%."], "members": [{"member": "(+2/+1)", "note": "It lies on the quasi-cubic site of C and the quasi-cubic site of Si. +2 is never the stable charge if another defect of the same atoms counts at +3. Its own record has further notes.", "HSE06": 0.44, "DD-r²SCAN": 0.44, "HISS": 0.53, "r²SCAN": 0.34}, {"member": "(+1/0)", "note": "It lies on the quasi-cubic site of C and the quasi-cubic site of Si.", "HSE06": 0.44, "DD-r²SCAN": 0.46, "HISS": 0.51, "r²SCAN": 0.4}, {"member": "(0/-1)", "note": "It lies on the quasi-cubic site of C and the quasi-cubic site of Si.", "HSE06": 0.32, "DD-r²SCAN": 0.33, "HISS": 0.38, "r²SCAN": 0.27}], "agreement": {"margin": 0.03, "all methods": {"on_each_member's_sign": {"agree": 3, "disagree": 0}, "on_each_pair's_order": {"disagree": 0}}, "DD-r²SCAN against HSE06": {"on_each_member's_sign": {"agree": 3, "disagree": 0}, "on_each_pair's_order": {"disagree": 0}, "mean_difference": 0.01, "mean_absolute_difference_as_percent_of_the_mean_size": 2.5, "mean_absolute_difference_in_changes_between_members_as_percent_of_their_mean_size": 16.7}, "HISS against HSE06": {"on_each_member's_sign": {"agree": 3, "disagree": 0}, "on_each_pair's_order": {"disagree": 0}, "mean_difference": 0.0733, "mean_absolute_difference_as_percent_of_the_mean_size": 18.3, "mean_absolute_difference_in_changes_between_members_as_percent_of_their_mean_size": 25.0}, "r²SCAN against HSE06": {"on_each_member's_sign": {"agree": 3, "disagree": 0}, "on_each_pair's_order": {"disagree": 0}, "mean_difference": -0.0633, "mean_absolute_difference_as_percent_of_the_mean_size": 15.8, "mean_absolute_difference_in_changes_between_members_as_percent_of_their_mean_size": 50.0}}}, {"quantity": "the classical barrier to capturing a hole, in eV, where the level is in the gap and the curves give one under 2.5", "methods_and_checks": ["DFT, in supercells of 120 to 224 sites, with the screened hybrid HSE06, r²SCAN with 1/ε∞ of exact exchange (DD-r²SCAN), the middle-range hybrid HISS and plain r²SCAN. Each has its own band edges and its own curves, along the line between the two charges' minima. A small v is a vacancy. These missed their lab check: half of 16 in HSE06 were 0.12 to 2.3 eV where the measured activation energy is under 0.09, so a high one doesn't show that the real capture is slow."], "members": [{"member": "(+2/+1)", "note": "It lies on the quasi-cubic site of C and the quasi-cubic site of Si. +2 is never the stable charge if another defect of the same atoms counts at +3. Its own record has further notes.", "HSE06": 0.06, "DD-r²SCAN": 0.04, "HISS": 0.04}, {"member": "(+1/0)", "note": "It lies on the quasi-cubic site of C and the quasi-cubic site of Si. HSE06's and DD-r²SCAN's rest on an extended curve.", "HSE06": 0.04, "DD-r²SCAN": 0.08, "HISS": 0.09, "r²SCAN": 0.0}, {"member": "(0/-1)", "note": "It lies on the quasi-cubic site of C and the quasi-cubic site of Si. HSE06's is over 2.5."}], "agreement": {"margin": 0.03, "all methods": {"on_each_member's_sign": {"disagree": 0}, "on_each_pair's_order": {"agree": 0, "disagree": 0}}, "DD-r²SCAN against HSE06": {"on_each_member's_sign": {"disagree": 0}, "on_each_pair's_order": {"agree": 0, "disagree": 0}, "mean_difference": 0.01, "mean_absolute_difference_as_percent_of_the_mean_size": 60.0, "mean_absolute_difference_in_changes_between_members_as_percent_of_their_mean_size": null}, "HISS against HSE06": {"on_each_member's_sign": {"disagree": 0}, "on_each_pair's_order": {"agree": 0, "disagree": 0}, "mean_difference": 0.015, "mean_absolute_difference_as_percent_of_the_mean_size": 70.0, "mean_absolute_difference_in_changes_between_members_as_percent_of_their_mean_size": null}}}]}